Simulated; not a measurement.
{"formula": "AgBiSn2Te4", "space_group": "P2/m", "property": "Bader charges", "method": {"name": "r²SCAN+rVV10, with Bader's analysis of the density", "program": "our DFT code", "known_error": "In our tests on over 100 crystals, our DFT code's and VASP's mean charges of an element differed by 0.01 e in the median, and by about 0.3 e at most, in perchlorates, where our DFT code's match a calculation with all the electrons."}, "notes": ["A Bader charge is not an oxidation state: in a salt it's usually smaller, and in an alloy it also counts how the atoms share the space.", "Our own script averages the atoms' charges, and gives any maximum of the density on a bond between two like atoms of a non-metal or metalloid to those atoms.", "Electrons between the atoms, as in an electride, count as an atom's unless the density has a maximum there.", "The values leave out spin–orbit coupling.", "The remaining notes are on the crystal's structure and ground state.", "r²SCAN+rVV10 puts Cu's and Ag's filled d levels too high, so such a compound's gap is typically 0.6 to 1.1 eV too narrow, and can close."], "structure": {"cell": {"a": 7.591, "b": 4.447, "c": 7.604, "beta": 109.39}, "sites": [["Ag", "1a", 0, 0, 0], ["Bi", "1f", 0, 0.5, 0.5], ["Sn", "1e", 0.5, 0.5, 0], ["Sn", "1g", 0.5, 0, 0.5], ["Te", "2m", 0.2454, 0, 0.76], ["Te", "2n", 0.2414, 0.5, 0.2392]], "relaxed_in": "r²SCAN+rVV10", "starting_structure": "a calculated one from the Alexandria database"}, "values": {"mean_charges_e": {"Ag": 0.24, "Bi": 0.7, "Sn": 0.69, "Te": -0.58}, "mean_basin_volumes_Å3": {"Ag": 21.5, "Bi": 27.2, "Sn": 25.3, "Te": 35.7}}, "ground_state": {"method": "r²SCAN+rVV10", "program": "our DFT code", "energy_above_hull_meV_per_atom": 38, "magnetic_order": "none"}, "notes_on_the_results": {"notes": ["The remaining notes are on the crystal's structure and ground state.", "Spin–orbit coupling takes the ground state's density of states at the Fermi level from 0.12 to 0.19 per eV per atom."]}, "run_times": {"this_property": ["Our DFT code, r²SCAN+rVV10 single point with Bader charges (8 atoms, 384 k-points): 14 s on 16 vCPUs (AMD EPYC)."]}}